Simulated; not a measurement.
{"formula": "Fe3NiPt4", "space_group": "Pmma", "property": "magnetic ground state among collinear orders", "method": {"name": "r²SCAN", "program": "dft", "known_error": "On metals of V to Ni other than oxides and halides in our tests, it told rightly whether a magnet has a net moment or is an antiferromagnet in 82 of 96, made strong magnets' net moments 14% too large on average, and gave moments to 13 of 22 that have no magnetic order. Its competing phases and elements may have used any of our builds. Put on one zero, their energies agreed within 0.13 meV per atom in nine of ten, but about one magnetic run in fifty ended in another state."}, "notes": ["The moments are spins alone, and a site's is that within a sphere whose radius is about 0.4 of its atom's shortest bond.", "A label such as Fe1 counts that element's sites, in the structure's order.", "The values with spin–orbit coupling rest on a further run, with no atom moved and the spins started along c. All the others leave it out.", "Moments that are too large can reverse the polarisation's sign, as they do in iron.", "r²SCAN puts the magnetic metals Cr, Fe and Co too low in energy beside many of their compounds, so one that has been made can seem unstable, most of all where that element is among its competing phases.", "In our tests r²SCAN made most magnetic metals' net moments too large, a few by over half. A weak moment can be several times too large, and even a large one may not be real."], "caution": "Some of these results are doubtful; see the notes after them.", "values": {"magnetic_order": "ferromagnetic", "kind_of_order_is_decided_in_this_method": true, "net_moment_μB_per_formula_unit": 12.05, "magnetisation_T": 1.28, "site_moments_μB": {"Fe1": 3.29, "Fe2": 3.31, "Fe3": 3.36, "Ni": 0.92, "Pt1": 0.39, "Pt2": 0.44}, "spin_polarisation_at_fermi_level_percent": -37, "with_spin_orbit": {"sizes_of_spin_moments_μB": {"Fe": 3.31, "Ni": 0.91, "Pt": 0.41}, "net_spin_moment_μB_per_formula_unit": 12.0}, "without_it_on_the_same_k_points": {"sizes_of_spin_moments_μB": {"Fe": 3.32, "Ni": 0.92, "Pt": 0.42}, "net_spin_moment_μB_per_formula_unit": 12.08}, "list_of_orders": [{"order": "parallel spins", "energy_meV_per_magnetic_atom": 0}, {"order": "spins opposed in none of the Fe1–Fe2 pairs at 2.69 Å, none of the Fe2–Fe3 pairs at 2.74 Å and all of the Fe1–Fe2 pairs at 3.72 Å", "energy_meV_per_magnetic_atom": 31}, {"order": "spins opposed in all of the Fe1–Fe2 pairs at 2.69 Å, all of the Fe2–Fe3 pairs at 2.74 Å and all of the Fe1–Fe2 pairs at 3.72 Å", "energy_meV_per_magnetic_atom": 64}]}, "structure": {"cell": {"a": 8.7, "b": 5.483, "c": 4.6}, "sites": [["Fe", "2a", 0, 0, 0], ["Fe", "2e", 0.25, 0, 0.346], ["Fe", "2f", 0.25, 0.5, 0.3414], ["Ni", "2b", 0, 0.5, 0], ["Pt", "4h", 0, 0.2503, 0.5], ["Pt", "4k", 0.25, 0.2536, 0.8588]], "relaxed_in": "r²SCAN", "starting_structure": "a calculated one from the Alexandria database"}, "ground_state": {"method": "r²SCAN", "program": "dft", "energy_above_hull_meV_per_atom": 25}, "notes_on_the_results": {"notes": ["By their coarse meshes of k-points, the list's energies can be several meV off.", "The polarisation is averaged over about 0.1 eV, and is negative since it favours the minority spin.", "This is the lowest state found from 26 collinear starts. The list's distances and energies, per Fe or Ni atom, are from rougher runs with fewer k-points, on the structure relaxed from parallel spins. With the two compared states relaxed and with the full k-points, the best other state lies 32 meV per Fe or Ni atom higher. The list leaves out further states, from +73 up."]}}